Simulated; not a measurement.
{"material": "amorphous SiO₂/largely crystalline HfO₂ with an oxide layer of 50% Nb and 50% Zr", "family": "dipole layers between amorphous silica and largely crystalline hafnia", "design": {"dopant": "Nb", "codopant": "Zr", "share": 50}, "added_cations_1e14_per_cm2": {"Nb": 3.63, "Zr": 3.63}, "method": "Learned potentials made this structure. NEP89 quenched the two films, and PET-MAD relaxed them, and then, with every mass set to 25 u, melted the middle of the stack at 5000 K, held it at 3200 K for 4.5 ps, cooled it to 1400 K in 9 ps and then to 100 K, and relaxed it. r²SCAN at 500 eV (PAW, Γ point, dipole correction) then relaxed it for up to 12 steps, towards 0.12 eV/Å. Atoms tagged 0 stayed where the potentials put them, and those tagged 2 moved as one body. The undoped stacks' and crystalline oxides' values were calculated beforehand in the DFT code, with the same PAW files. A threshold shift is the vacuum step of a blank, which is the same stack with a layer of HfO₂, less this stack's.", "check_against_measurements": "This method missed its check: for six elements, differences between mean shifts were 0.32 V off, where 0.25 was allowed and predicting no change gives 0.44. That supports a large change's direction, and not its size. The other quantities are unchecked. No measured shift was compared for Nb. No measured shift was compared for Zr.", "limits": "There is no silicon channel, gate metal or fixed charge, and the layer was put at the interface by hand. The potentials have no explicit long-range electrostatics. PET-MAD's energies favour large dipoles more than r²SCAN's do, so it probably exaggerates differences between layers. The slab's free faces can set its gap. The melt's height is fixed by an assumed volume for each oxide, which the added thickness mostly repeats.", "note": "This is one small glass. Its step scatters from glass to glass by 0.6 to 1.2 V, depending on the layer, so only the mean of many is a prediction. A state's shares are as the DFT code divides it among the atoms, and another division would give other shares.", "zero_of_the_shifts": "The blank only adds HfO₂ to HfO₂, which should shift nothing, yet its vacuum step lies 0.26 ± 0.05 V from that of the stack with no layer, for an unknown cause. So the zero of these shifts is unsure by about that much, and those from the blank were mostly more negative than the measured ones. This layer's mean shift is negative from the blank and positive from the stack with no layer, so the calculation doesn't show which way it moves a threshold.", "threshold_shift_of_all_cells_V": {"mean": -0.132, "standard_error": 0.067, "cells": 126, "mean_from_the_stack_with_no_layer": 0.133}, "r2SCAN": {"vacuum_step_hafnia_less_silica_eV": -2.732, "slab_gap_eV": 2.395, "highest_filled_state_shares": {"O": 0.95, "Si": 0.04, "Hf": 0.0, "Nb": 0.0, "Zr": 0.01}, "lowest_empty_state_shares": {"O": 0.31, "Si": 0.0, "Hf": 0.05, "Nb": 0.61, "Zr": 0.03}, "threshold_shift_V": 1.088, "largest_force_left_eV_per_angstrom": 0.093, "dopants": {"Nb": {"effective_coordination_number": 5.22, "oxygen_bond_angstrom": 1.946, "share_of_its_oxygens_on_Si": 0.33, "share_of_its_oxygens_on_Hf": 0.71}, "Zr": {"effective_coordination_number": 5.13, "oxygen_bond_angstrom": 2.068, "share_of_its_oxygens_on_Si": 0.3, "share_of_its_oxygens_on_Hf": 0.7}}, "Si_O_Si_bridges": 41, "oxygens_on_one_Si": 14, "O_O_bonds": 0}, "structure_from_the_learned_potentials": {"cell_angstrom": [10.5, 10.5, 30.0], "elements": "O O O O O O Si Si Si O O O Si O Si Si Si Si O O O O O Si O O O Si O O Si O O O Si O O O Si O O Si O O O O O Si Si O Si O O O O O Si O O Si O Si O Si Si Si O O Si O O O O Hf Hf O Hf Hf O O Hf O O O Hf O O O O O O O Hf O Hf O O O O O Hf Hf O O O Hf Hf Hf O Hf O Hf O O O Hf O Hf O O O O O Hf O O O O O Hf O O Hf O Hf O O O Hf O O Hf Hf O O O O O O O O Nb Nb Zr O Nb O Nb Zr Zr O O O O O O O O Zr O", "tags": "11001100000011010001100001110101101101101100000100001011100001010101011112222112122221212122212121222122211211112112121221211112221211111111221211111111111111111111111111", "positions_angstrom": [[2.66, 8.362, 18.305], [3.536, 5.746, 11.23], [2.245, 6.961, 6.262], [9.739, 0.756, 5.476], [3.329, 3.21, 11.249], [7.213, 10.225, 10.371], [4.377, 3.445, 7.044], [8.325, 4.834, 6.824], [2.793, 5.748, 7.191], [3.972, 4.904, 6.412], [1.731, 2.239, 9.114], [9.006, 8.667, 5.804], [5.88, 9.736, 13.766], [5.032, 8.751, 12.812], [6.05, 4.673, 9.052], [7.772, 0.416, 11.745], [5.438, 9.182, 6.88], [8.047, 7.608, 6.601], [8.058, 1.578, 7.247], [0.989, 4.233, 10.642], [3.983, 8.092, 10.485], [2.16, 9.079, 8.013], [0.265, 2.458, 7.052], [9.608, 6.411, 8.835], [4.755, 3.789, 8.604], [6.826, 3.982, 10.292], [3.74, 0.104, 16.403], [1.837, 2.811, 10.654], [3.973, 8.956, 6.205], [9.125, 3.616, 11.486], [6.451, 1.424, 7.124], [7.136, 1.927, 11.874], [10.413, 5.663, 12.625], [10.213, 9.863, 7.683], [10.128, 4.84, 11.247], [2.209, 4.498, 13.241], [1.187, 9.284, 5.605], [5.594, 6.114, 9.618], [6.091, 4.339, 14.178], [9.506, 5.06, 7.937], [9.432, 5.991, 10.358], [0.557, 8.52, 14.879], [5.422, 9.258, 8.523], [1.712, 4.614, 7.663], [3.032, 2.526, 6.93], [6.487, 8.022, 6.474], [5.645, 2.652, 6.412], [4.083, 6.607, 9.95], [9.346, 2.083, 6.386], [3.34, 6.514, 8.503], [2.411, 8.58, 6.477], [6.914, 4.845, 7.671], [7.262, 10.103, 13.063], [8.411, 7.38, 8.21], [0.595, 9.449, 10.126], [9.335, 0.417, 11.784], [3.511, 4.487, 12.231], [0.404, 7.352, 8.606], [8.251, 6.157, 5.887], [1.647, 2.975, 7.685], [6.047, 0.08, 6.321], [4.04, 9.27, 11.581], [5.942, 1.275, 8.657], [7.526, 3.466, 11.659], [10.173, 9.781, 6.062], [5.812, 10.438, 9.582], [8.738, 3.546, 5.903], [4.694, 0.024, 10.746], [0.667, 8.96, 8.627], [7.199, 4.366, 12.997], [1.25, 1.753, 11.662], [4.553, 3.038, 16.961], [1.482, 1.504, 17.185], [1.808, 4.394, 22.992], [8.806, 4.388, 22.998], [0.057, 0.252, 22.7], [0.062, 6.977, 24.093], [7.235, 8.669, 20.037], [0.199, 6.606, 17.54], [7.06, 5.503, 22.713], [7.196, 1.396, 20.45], [7.06, 0.254, 22.707], [5.311, 5.833, 24.524], [0.041, 2.974, 22.509], [3.558, 1.724, 24.093], [5.37, 4.417, 20.901], [1.807, 0.584, 24.51], [0.51, 9.556, 13.731], [5.305, 3.022, 24.477], [3.272, 2.945, 19.175], [1.817, 8.277, 24.456], [3.576, 8.226, 22.505], [0.053, 1.725, 24.092], [8.9, 4.22, 20.762], [3.566, 6.979, 24.092], [7.089, 10.497, 19.034], [8.812, 8.274, 24.47], [1.339, 8.961, 16.293], [1.812, 5.837, 24.516], [1.8, 3.024, 24.459], [5.312, 9.639, 22.988], [9.741, 8.454, 17.452], [8.808, 0.579, 24.518], [3.561, 0.254, 22.698], [5.316, 8.275, 24.468], [7.082, 4.818, 19.891], [3.394, 1.663, 20.614], [5.311, 4.388, 23.001], [6.91, 6.777, 19.641], [3.637, 4.917, 19.919], [1.815, 4.374, 20.854], [6.601, 3.413, 17.058], [5.303, 0.579, 24.516], [8.687, 2.839, 16.781], [3.921, 6.803, 20.077], [7.056, 1.725, 24.1], [1.312, 1.491, 20.625], [8.807, 9.638, 22.991], [6.229, 9.264, 15.314], [8.815, 5.832, 24.522], [3.566, 2.975, 22.512], [1.744, 4.85, 15.999], [3.564, 5.501, 22.708], [10.476, 10.146, 20.315], [7.016, 2.87, 19.083], [6.234, 1.169, 16.767], [8.753, 10.384, 16.948], [8.799, 3.022, 24.476], [7.054, 2.972, 22.515], [1.81, 9.643, 22.985], [9.33, 8.506, 19.505], [0.058, 5.5, 22.707], [3.595, 8.668, 20.225], [1.773, 9.356, 20.903], [0.208, 3.204, 20.367], [9.485, 1.559, 19.598], [8.546, 10.185, 21.027], [5.325, 1.44, 20.864], [2.569, 3.356, 17.161], [3.348, 0.138, 19.202], [0.056, 8.225, 22.507], [7.064, 6.979, 24.099], [2.376, 6.78, 16.892], [7.066, 8.223, 22.51], [6.093, 2.868, 14.912], [5.635, 8.679, 18.14], [2.945, 2.461, 15.202], [2.738, 5.244, 18.153], [5.534, 4.958, 18.358], [0.353, 3.556, 18.289], [6.392, 5.171, 15.589], [4.535, 1.651, 15.41], [2.404, 10.193, 17.583], [9.771, 4.835, 17.068], [9.654, 8.021, 15.44], [6.778, 9.877, 17.06], [4.278, 6.884, 16.504], [0.885, 5.382, 14.191], [0.755, 10.36, 11.863], [6.065, 6.678, 17.369], [0.436, 10.103, 18.36], [4.706, 4.532, 13.339], [7.781, 7.999, 17.311], [2.642, 9.674, 12.158], [5.405, 9.269, 20.879], [7.932, 5.108, 17.821], [4.943, 0.573, 13.935], [1.526, 7.124, 14.715], [9.89, 1.489, 17.599], [9.862, 4.734, 15.083]]}, "structure_after_r2SCAN": {"cell_angstrom": [10.5, 10.5, 30.0], "elements": "O O O O O O Si Si Si O O O Si O Si Si Si Si O O O O O Si O O O Si O O Si O O O Si O O O Si O O Si O O O O O Si Si O Si O O O O O Si O O Si O Si O Si Si Si O O Si O O O O Hf Hf O Hf Hf O O Hf O O O Hf O O O O O O O Hf O Hf O O O O O Hf Hf O O O Hf Hf Hf O Hf O Hf O O O Hf O Hf O O O O O Hf O O O O O Hf O O Hf O Hf O O O Hf O O Hf Hf O O O O O O O O Nb Nb Zr O Nb O Nb Zr Zr O O O O O O O O Zr O", "tags": "11001100000011010001100001110101101101101100000100001011100001010101011112222112122221212122212121222122211211112112121221211112221211111111221211111111111111111111111111", "positions_angstrom": [[2.245, 8.152, 18.298], [3.414, 5.758, 11.209], [2.245, 6.961, 6.262], [9.739, 0.756, 5.476], [3.219, 3.201, 11.255], [7.162, 10.169, 10.409], [4.377, 3.445, 7.044], [8.325, 4.834, 6.824], [2.793, 5.748, 7.191], [3.972, 4.904, 6.412], [1.731, 2.239, 9.114], [9.006, 8.667, 5.804], [5.665, 9.653, 13.717], [4.915, 8.669, 12.702], [6.05, 4.673, 9.052], [7.666, 0.357, 11.8], [5.438, 9.182, 6.88], [8.047, 7.608, 6.601], [8.058, 1.578, 7.247], [0.879, 4.22, 10.624], [3.882, 8.095, 10.412], [2.16, 9.079, 8.013], [0.265, 2.458, 7.052], [9.608, 6.411, 8.835], [4.755, 3.789, 8.604], [6.797, 3.953, 10.289], [3.383, -0.041, 16.425], [1.74, 2.803, 10.644], [3.973, 8.956, 6.205], [9.028, 3.583, 11.513], [6.451, 1.424, 7.124], [7.046, 1.87, 11.861], [10.235, 5.604, 12.634], [10.213, 9.863, 7.683], [10.01, 4.811, 11.226], [2.043, 4.47, 13.212], [1.187, 9.284, 5.605], [5.566, 6.089, 9.675], [5.866, 4.221, 14.148], [9.506, 5.06, 7.937], [9.362, 5.99, 10.349], [0.338, 8.377, 14.803], [5.422, 9.258, 8.523], [1.712, 4.614, 7.663], [3.032, 2.526, 6.93], [6.487, 8.022, 6.474], [5.645, 2.652, 6.412], [4.046, 6.594, 9.948], [9.346, 2.083, 6.386], [3.34, 6.514, 8.503], [2.411, 8.58, 6.477], [6.914, 4.845, 7.671], [7.069, 10.111, 13.127], [8.411, 7.38, 8.21], [0.532, 9.456, 10.124], [9.227, 0.328, 11.925], [3.351, 4.503, 12.203], [0.404, 7.352, 8.606], [8.251, 6.157, 5.887], [1.647, 2.975, 7.685], [6.047, 0.08, 6.321], [3.952, 9.272, 11.49], [5.942, 1.275, 8.657], [7.431, 3.407, 11.664], [10.173, 9.781, 6.062], [5.795, 10.438, 9.573], [8.738, 3.546, 5.903], [4.65, 0.032, 10.713], [0.667, 8.96, 8.627], [7.026, 4.227, 13.028], [1.106, 1.768, 11.656], [4.18, 2.81, 16.968], [1.104, 1.308, 17.149], [1.237, 4.162, 22.959], [8.234, 4.156, 22.965], [-0.515, 0.02, 22.668], [-0.51, 6.745, 24.06], [6.662, 8.492, 19.973], [-0.203, 6.422, 17.454], [6.488, 5.271, 22.68], [6.668, 1.206, 20.417], [6.488, 0.022, 22.674], [4.739, 5.602, 24.492], [-0.531, 2.742, 22.476], [2.986, 1.492, 24.06], [4.83, 4.219, 20.859], [1.235, 0.352, 24.477], [0.488, 9.424, 13.681], [4.734, 2.79, 24.445], [2.81, 2.747, 19.18], [1.245, 8.045, 24.424], [3.004, 7.994, 22.472], [-0.519, 1.494, 24.059], [8.349, 3.95, 20.756], [2.995, 6.747, 24.06], [6.574, 10.354, 18.977], [8.241, 8.042, 24.437], [1.054, 8.783, 16.261], [1.241, 5.605, 24.483], [1.228, 2.792, 24.426], [4.74, 9.407, 22.956], [9.326, 8.234, 17.327], [8.237, 0.347, 24.485], [2.99, 0.022, 22.666], [4.745, 8.044, 24.435], [6.562, 4.617, 19.856], [2.875, 1.423, 20.584], [4.74, 4.156, 22.968], [6.511, 6.577, 19.593], [3.049, 4.717, 19.99], [1.227, 4.178, 20.833], [6.226, 3.219, 17.029], [4.732, 0.347, 24.483], [8.295, 2.635, 16.717], [3.442, 6.586, 20.079], [6.484, 1.493, 24.067], [0.79, 1.284, 20.615], [8.236, 9.406, 22.958], [5.895, 9.107, 15.252], [8.243, 5.6, 24.489], [2.994, 2.743, 22.479], [1.454, 4.645, 15.978], [2.992, 5.269, 22.675], [9.921, 9.917, 20.226], [6.542, 2.657, 19.049], [5.867, 0.982, 16.661], [8.333, 10.187, 16.911], [8.228, 2.79, 24.443], [6.482, 2.74, 22.482], [1.238, 9.411, 22.952], [8.778, 8.376, 19.362], [-0.514, 5.268, 22.674], [3.024, 8.433, 20.234], [1.193, 9.124, 20.872], [-0.344, 2.96, 20.328], [8.998, 1.322, 19.509], [7.993, 9.964, 20.99], [4.805, 1.228, 20.86], [2.223, 3.153, 17.149], [2.868, -0.099, 19.221], [-0.516, 7.993, 22.474], [6.492, 6.747, 24.067], [2.033, 6.596, 16.886], [6.494, 7.991, 22.477], [5.715, 2.753, 14.874], [5.37, 8.443, 18.11], [2.589, 2.285, 15.167], [2.324, 5.039, 18.164], [5.185, 4.751, 18.261], [-0.09, 3.324, 18.263], [6.152, 5.023, 15.575], [4.19, 1.484, 15.356], [2.001, 10.011, 17.532], [9.38, 4.63, 17.012], [9.384, 7.971, 15.291], [6.423, 9.695, 16.996], [3.919, 6.68, 16.498], [0.65, 5.204, 14.189], [0.672, 10.35, 11.853], [5.753, 6.448, 17.271], [0.013, 9.902, 18.3], [4.528, 4.559, 13.316], [7.43, 7.724, 17.052], [2.576, 9.727, 12.083], [4.844, 9.051, 20.835], [7.582, 4.874, 17.839], [4.644, 0.43, 13.894], [1.257, 6.946, 14.728], [9.504, 1.302, 17.531], [9.578, 4.558, 15.045]]}, "run_times": ["melt and quench of 2 cells with the learned potential PET-MAD, 64 runs (170 atoms): 2,002 to 7,638 s each on 4 vCPUs (AMD EPYC, Intel Xeon).", "r²SCAN relaxation, 128 runs (170 atoms): 120 to 1,322 s each on 16 vCPUs (AMD EPYC, Intel Xeon).", "HSE06 single point, 4 runs (170 atoms): 693 to 792 s each on 16 vCPUs (AMD EPYC)."]}